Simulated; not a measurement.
{"subject": "Diffusion of one Cu adatom on Ta(110) under 3% of biaxial tension", "series": ["Adatoms on Ta(110) under 3% of biaxial tension, in which the adatom changes", "Cu adatoms on Ta(110), under strain, in which the biaxial strain changes"], "substrate": "The cell has Ta₆₄ and one adatom, in 11.75 × 11.75 Å at 109°, and is 22.5 Å high. It was cut from the bcc crystal (a = 3.294 Å in r²SCAN+rVV10), with close-packed rows along x, and its lowest 32 atoms are held. The clean slab was relaxed in each semilocal method, also from one random shake, which found nothing lower by over 0.02 eV. No other reconstruction was tried, whatever the real face does.", "method": {"r²SCAN+rVV10": "Plane-wave PAW in the DFT code, with a cutoff of 450 eV (the middle of a smooth one), 3 × 3 k-points centred on Γ, Gaussian smearing of 0.15 eV extrapolated to zero, and a dipole correction. Sites and saddles were run without spin, unless a test of each found a lower magnetic state. Each site and saddle is converged to 0.03 eV/Å on DFT's own forces, and each saddle's DFT curvature along its path is negative or nearly zero, unless a doubt says otherwise. Forces had an SCF tolerance of 1e-6 eV an atom, which is looser than the default. Each energy had the default, and the program's search for lower electronic states.", "PBEsol": "Converged in the same way at its own lattice constant (-0.4%), with a cutoff of 420 eV. Its points began at r²SCAN+rVV10's, and it had no search of its own for other sites or paths.", "RPBE": "Converged in the same way at its own lattice constant (+1.4%), with a cutoff of 420 eV. Its points began at r²SCAN+rVV10's, and it had no search of its own for other sites or paths.", "search": "The learned potential PET-MAD-S v1.6.0 and then PET-OMAD-S v1.0.0, corrected to this case's 11 r²SCAN+rVV10 points, proposed the structures. From 7 unlike places it found 1 site and traced 2 paths between sites, and 1 exchange with one surface atom, of which DFT followed the lowest if it came within about 0.6 eV of the hops. Every energy here is DFT's, but which sites a saddle joins, and the stability of each point in other directions, rest on that corrected potential. An exchange that DFT didn't follow can still end far below the adatom's lowest site.", "left_out": "The energies have no zero-point or thermal part, and no spin–orbit coupling. The cell is neutral, and the surface has no defects but those named."}, "known_errors": ["No measurement on a strained, capped, alloyed or partly covered metal was compared. Against 87 measured barriers on flat faces, mostly of metals, r²SCAN+rVV10's median error is 26% (0.08 eV), more often too high than too low, which misses our mark of 20%. Between cases that share an adatom or a substrate and differ by over 0.1 eV, it has the right order in 169 of 186 pairs, with a mean error of 47% of the mean difference. The measurements have errors too, and those of different laboratories sometimes differ severalfold. On the 67 that all three have, the median errors are 25% in r²SCAN+rVV10, 26% in PBEsol and 19% in RPBE.", "Against 26 measured adsorption energies of metal atoms, nearly all on metals, r²SCAN+rVV10's median error is 26% (0.53 eV; always guessing the measured median gives 15%), and it binds too strongly in 21. That misses our mark of 10%.", "A harder search from other starts, begun on another potential, was made for 24 random cases of this sort. It changed none of 31 barriers by over 0.03 eV, and 2 more had a value in only one of the searches. Rearranged structures are only met by chance, and it met one over 0.1 eV below the usual search's lowest in 1 of those cases. In one its lowest site was 1.6 eV (20%) higher.", "In 15 random cases on flat metals, two more layers with a finer k-mesh and more vacuum changed barriers by a mean of 0.01 eV (2% of their mean size) and at most 0.03 eV, and adsorption energies by a mean of 0.04 eV (1% or less of their mean size) and at most 0.14 eV. In 1 case the larger cell gave no barrier. In one more the two cells' lowest sites were unlike structures, 2.8 eV apart.", "In 11 random cases on flat metals, a wider cell changed barriers by a mean of 0.01 eV (3% of their mean size) and at most 0.07 eV, and adsorption energies by a mean of 0.04 eV (1% of their mean size) and at most 0.11 eV. In one more the two cells' lowest sites were unlike structures, 1.1 eV apart."], "meanings": "An adsorption energy is from the clean slab and the free atom, and is negative where the atom binds. A barrier for hopping is the highest saddle on the lowest route that was found from the adatom's lowest site to a copy of it, less that site's energy. A structure counts as rearranged, and not as a site, if an atom of the slab has left its place, or if the adatom lies over 2 Å below where it would touch the slab from above (by covalent radii).", "doubts": ["Some of these results are doubtful; see the notes after them."], "energies_eV": {"barrier for hopping, in the easiest direction": {"r²SCAN+rVV10": 0.34, "PBEsol": 0.358, "RPBE": 0.297}, "adsorption energy": {"r²SCAN+rVV10": -4.072, "PBEsol": -4.003, "RPBE": -3.239}}, "agreement_between_methods": ["The barrier for hopping spans 0.061 eV among these 3 methods, or 18% of their mean size.", "The adsorption energy spans 0.833 eV among these 3 methods, or 22% of their mean size.", "They agree on the sign of each energy that more than one of them gives."], "rates_per_second": {"about": "At 25, 100, 250 and 400 °C, for crossing one copy of that saddle from the site that its barrier counts from, by transition-state theory with no tunnelling or recrossing. Every method takes r²SCAN+rVV10's prefactors, which treat the adatom alone, on a held slab, as a quantum harmonic oscillator. The prefactors haven't been checked against measurements, and an error of 0.1 eV in a barrier changes a rate 49-fold at 25 °C and 5.6-fold at 400 °C.", "hopping, in the easiest direction": {"prefactor": "1.0e12, 1.0e12, 1.0e12, 1.0e12 (from vibrations of 1.0, 3.7 and 5.1 THz at the site, and 3.5 and 5.5 THz across the saddle)", "r²SCAN+rVV10": "1.8e6, 2.6e7, 5.4e8, 2.9e9", "PBEsol": "9.1e5, 1.5e7, 3.6e8, 2.1e9", "RPBE": "9.8e6, 1.0e8, 1.4e9, 6.1e9", "fastest_over_slowest": "11, 6.7, 3.9, 2.9"}}, "routes_in_r²SCAN+rVV10": {"barrier for hopping, in the easiest direction": "Routes of this height span the whole plane. On the corrected potential one of them has 1 move, of 2.9 Å, and advances by (-2.9, 0.0) Å."}, "sites_and_saddles_in_r²SCAN+rVV10": {"lowest site": {"place": "a long bridge (the lattice's own site)", "nearest_neighbours_A": "2 Ta at 2.56, 1 Ta at 2.93, 1 Ta at 2.94", "height_over_the_clean_slab's_outermost_atom_A": 1.84, "most_displaced_atom_of_the_slab": "Ta, by 0.09 Å", "adatom's_Bader_charge_e": -0.48, "adatom's_Hirshfeld_moment_muB": 0.0, "change_in_the_work_function_eV": -0.17, "atoms_around_the_adatom_A": "Cu 0.00 0.00 0.00; Ta 1.03 1.45 -1.83; Ta -1.03 -1.46 -1.83; Ta -1.90 1.34 -1.79; Ta 1.90 -1.34 -1.79; Ta 0.00 0.00 -3.97"}, "saddle of the hop": {"energy_over_the_lowest_site_eV": 0.34, "place": "a short bridge", "nearest_neighbours_A": "2 Ta at 2.51", "height_over_the_clean_slab's_outermost_atom_A": 1.96, "most_displaced_atom_of_the_slab": "Ta, by 0.09 Å", "adatom's_Bader_charge_e": -0.45, "adatom's_Hirshfeld_moment_muB": 0.0, "change_in_the_work_function_eV": -0.21, "adatom's_rough_share_of_the_motion_along_the_path": 0.98, "atoms_around_the_adatom_A": "Cu 0.00 0.00 0.00; Ta -0.52 1.44 -1.99; Ta 0.52 -1.44 -1.99; Ta -2.40 -1.35 -1.89; Ta 2.40 1.35 -1.89; Ta -3.45 1.39 -1.94; Ta 3.45 -1.39 -1.94"}}, "clean_surface": {"work_function_eV": {"r²SCAN+rVV10": 4.86, "PBEsol": 4.77, "RPBE": 4.53}, "top_layer's_d_band_centre_from_the_Fermi_level_eV": {"r²SCAN+rVV10": {"Ta": 1.22}}}, "free_atom": {"moment_muB": {"r²SCAN+rVV10": 1.0, "PBEsol": 1.0, "RPBE": 1.0}}, "notes_on_the_results": {"doubts": ["For the lowest site, the program warned in r²SCAN+rVV10 that it couldn't rule out a lower magnetic state."]}, "run_times": ["r²SCAN+rVV10 relaxation of a bulk metal in the DFT code (1 atoms): 12 s on 8 vCPUs (AMD EPYC).", "r²SCAN+rVV10 relaxation of a clean slab (64 atoms): 2,975 s on 16 vCPUs (AMD EPYC).", "search for sites and paths on the learned potential PET-MAD-S v1.6.0 (65 atoms): 122 s on 8 vCPUs (AMD EPYC).", "r²SCAN+rVV10 single points that steer the search in the DFT code, 2 runs (65 atoms): 101 to 492 s each on 16 vCPUs (AMD EPYC).", "search for sites and paths on the learned potential PET-OMAD-S v1.0.0, corrected to the DFT points so far, 2 runs (65 atoms): 112 to 152 s each on 8 vCPUs (AMD EPYC).", "r²SCAN+rVV10 points that settle a minimum, and its search for lower states, in the DFT code (65 atoms): 8,247 s on 16 vCPUs (Intel Xeon 6975P-C).", "r²SCAN+rVV10 points that settle a saddle, and its search for lower states, in the DFT code (65 atoms): 6,561 s on 16 vCPUs (AMD EPYC 9755).", "r²SCAN+rVV10 single point of a clean slab, with the search for lower states, in the DFT code (64 atoms): 5,454 s on 16 vCPUs (Intel Xeon).", "r²SCAN+rVV10 states of a free atom in the DFT code (1 atoms): 31 s on 8 vCPUs (AMD EPYC).", "r²SCAN+rVV10 single points for the adatom's vibrations in the DFT code, 2 runs (65 atoms): 634 to 1,045 s each on 16 vCPUs (AMD EPYC, Intel Xeon).", "PBEsol relaxation of a bulk metal in the DFT code (1 atoms): 8 s on 8 vCPUs (AMD EPYC).", "PBEsol relaxation of a clean slab, 2 runs (64 atoms): 25 to 682 s each on 16 vCPUs (AMD EPYC, Intel Xeon).", "PBEsol single point of a clean slab, with the search for lower states, in the DFT code (64 atoms): 554 s on 16 vCPUs (AMD EPYC).", "PBEsol states of a free atom in the DFT code (1 atoms): 11 s on 8 vCPUs (AMD EPYC).", "PBEsol points that settle a minimum, and its search for lower states, in the DFT code (65 atoms): 499 s on 16 vCPUs (AMD EPYC).", "PBEsol points that settle a saddle, and its search for lower states, in the DFT code (65 atoms): 1,040 s on 16 vCPUs (AMD EPYC).", "RPBE relaxation of a bulk metal in the DFT code (1 atoms): 9 s on 8 vCPUs (AMD EPYC).", "RPBE relaxation of a clean slab, 2 runs (64 atoms): 85 to 643 s each on 16 vCPUs (AMD EPYC, Intel Xeon).", "RPBE single point of a clean slab, with the search for lower states, in the DFT code (64 atoms): 611 s on 16 vCPUs (AMD EPYC).", "RPBE states of a free atom in the DFT code (1 atoms): 11 s on 8 vCPUs (AMD EPYC).", "RPBE points that settle a minimum, and its search for lower states, in the DFT code (65 atoms): 909 s on 16 vCPUs (Intel Xeon).", "RPBE points that settle a saddle, and its search for lower states, in the DFT code (65 atoms): 1,599 s on 16 vCPUs (AMD EPYC 9755)."]}